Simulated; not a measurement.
{"formula": "Nd2CuO4", "space_group": "I4/mmm", "property": "relaxed structure and ground state", "method": {"name": "LAK", "program": "VASP 6.6.1", "in_general": "The crystal is relaxed with density functional theory in VASP, a plane-wave PAW code, using LAK, a meta-GGA functional, with spin. DFT starts from a learned potential's guess (PET-MAD or PET-OMat) where that lies near the starting structure, and from the starting structure too where the guess goes far. A few collinear magnetic orders are tried wherever a moment survives, and the relaxation keeps the starting symmetry unless such an order lowers it. All this is at 0 K, for perfectly ordered crystals, without zero-point energy, spin–orbit coupling, a Hubbard U or long-range dispersion forces. VASP gives the energies, forces and stresses, and our own optimiser moves the atoms and the cell, with the stress corrected for the finite cutoff.", "caveats": ["Holding 4f in the core can leave false steps in formation energy against La and Lu, which keep it in the valence. We haven't measured them in LAK. A frozen 4f shell overstates the lanthanides' contraction. In our r²SCAN tests against measured cells, insulators' volumes were typically 2% too large with Pr or Nd and 1 to 2% too small with Dy to Tm, against 0.5% too large with Y, La or Lu.", "Our PAW files hold the 4f electrons of Nd in the core, as those of a trivalent ion, so its 4f moments and levels are left out unless a method treats that shell by name."]}, "notes": ["Nd is calculated as trivalent, with its 4f electrons held in the core, so their moment and levels are left out.", "Holding 4f in the core can leave false steps in formation energy against La and Lu, which keep it in the valence. We haven't measured them in LAK. A frozen 4f shell overstates the lanthanides' contraction. In our r²SCAN tests against measured cells, insulators' volumes were typically 2% too large with Pr or Nd and 1 to 2% too small with Dy to Tm, against 0.5% too large with Y, La or Lu."], "structure": {"cell": {"a": 3.992, "c": 12.387}, "sites": [["Nd", "4e", 0, 0, 0.3504], ["Cu", "2a", 0, 0, 0], ["O", "4c", 0, 0.5, 0], ["O", "4d", 0, 0.5, 0.25]], "relaxed_in": "LAK", "starting_structure": "a measured one from the Crystallography Open Database", "before_relaxation": {"space_group": "I4/mmm", "cell": {"a": 3.949, "c": 12.187}, "sites": [["Nd", "4e", 0, 0, 0.3511], ["Cu", "2a", 0, 0, 0], ["O", "4c", 0, 0.5, 0], ["O", "4d", 0, 0.5, 0.25]]}}, "values": {"volume_Å3_per_atom": 14.1, "density_g_per_cm3": 7.0, "formation_energy_eV_per_atom": -2.874, "band_gap_eV": 0.64, "least_direct_gap_eV": 1.12, "magnetic_order_without_4f_moments": "antiferromagnetic", "net_spin_moment_without_4f_moments_μB_per_formula_unit": 0.0, "largest_atomic_spin_moment_without_4f_moments_μB": 0.55}, "measured": ["Measured at 293 K: a = 3.949 Å and c = 12.187 Å (Makarova et al., Acta Crystallographica B, 1996; COD 2101454). The relaxed volume is 3.9% larger. In the measured cell, the relaxed fractional coordinates put every atom within 0.01 Å of its measured place."], "notes_on_the_results": {"notes": ["Relaxed Nd₂CuO₄: space group I4/mmm, 7 atoms in the primitive cell, 14.10 Å³ per atom, 7.00 g/cm³", "Neighbours: Nd has 8 O (4 at 2.35 and 4 at 2.72 Å) [NdO₈ cube]. Cu has 4 O at 2.00 Å [CuO₄ square]. O1 has 2 Cu at 2.00 Å (180° apart) and 4 Nd at 2.72 Å. O2 has 4 Nd at 2.35 Å. The shortest Nd–Cu distance is 3.38 Å, Nd–Nd 3.71 Å and Cu–Cu 3.99 Å.", "Formation energy: −2.874 eV per atom, from double hcp Nd (space group P6_3/mmc, with weak antiferromagnetic 5d moments in LAK), fcc Cu (space group Fm-3m) and O₂ molecules.", "Magnetism: antiferromagnetic, with no net moment. Spins are opposed in all of the Cu–Cu pairs at 3.99 Å and in none at 5.65 Å. The spins form alternating (110) layers, 2.8 Å apart. The pairs that O bridges at over 140° are Cu–O–Cu at 3.99 Å (180°), all opposed. The moments within atomic spheres, whose radii are about 0.4 of each atom's shortest bond and so grow with it, are Cu ±0.55 μB. Nd's 4f moment is left out, since its 4f electrons are held in the core.", "This is the lowest state found from five collinear starts. On the structure relaxed from parallel spins, rougher runs with fewer k-points give the states these energies in meV per Cu, by the share of Cu–Cu pairs that are opposed: this order (all at 3.99 Å), −156; parallel (0.3 μB on Cu), −35; no moments, 0. With the full k-points, and relaxed only where that promised a gain, this state lies 109 meV per Cu below parallel spins. In the list, the states at −35 and 0 are metals.", "Band gap (LAK): 0.64 eV, indirect. The least direct gap is 1.12 eV. That is in the zone of the magnetic cell, which is twice as large as the crystal's primitive cell and folds its bands."]}, "run_times": {"this_calculation": ["VASP, LAK single point, 12 runs: from 58 s (7 atoms, 147 k-points, light settings) to 13 min (7 atoms, 512 k-points, spin-polarised) on 4 vCPUs (AMD EPYC), summing to 47 min.", "VASP, LAK single point, 3 runs (14 atoms, spin-polarised): from 3.5 min to 8.4 min (both of those: 120 k-points) on 16 vCPUs (AMD EPYC), summing to 16 min.", "The learned potential PET-OMat, finite-difference Hessian to precondition DFT's relaxation, 2 runs: 9 s (7 atoms) and 11 s (14 atoms) on 4 vCPUs (Intel Xeon).", "VASP, LAK relaxation (7 atoms, 243 k-points, 4 steps): 3.7 min on 4 vCPUs (AMD EPYC).", "VASP, LAK relaxation, 2 runs (14 atoms, 120 k-points, spin-polarised, 3 steps): 8.5 to 18 min each on 16 vCPUs.", "VASP, LAK single point with band energies (14 atoms, 120 k-points, bands at 237 k-points, spin-polarised): 23 min on 16 vCPUs (AMD EPYC).", "Together these used 21 vCPU-hours."]}}